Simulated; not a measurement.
{"formula": "Pt2InSb", "space_group": "P-6m2", "property": "band gap", "method": {"name": "HSE06, without phonons or spin–orbit coupling, but for the values that name the coupling", "program": "dft", "known_error": "In our tests HSE06 closed several narrow gaps, of up to 0.3 eV, and an optical one of 0.75 eV. A zero can also be false where the real crystal has a lower symmetry."}, "values": {"band_gap_eV": 0.0, "band_gap_with_spin_orbit_eV": 0.0}, "structure": {"cell": {"a": 4.145, "c": 5.481}, "sites": [["Pt", "2g", 0, 0, 0.2514], ["In", "1c", "1/3", "2/3", 0], ["Sb", "1f", "2/3", "1/3", 0.5]], "relaxed_in": "r²SCAN", "starting_structure": "a calculated one, made by putting other elements into a structure from the Materials Project or the Crystallography Open Database and relaxing it with the learned potential PET-OMat"}, "ground_state": {"method": "r²SCAN", "program": "dft", "energy_above_hull_meV_per_atom": 0, "band_gap_eV": 0.0, "band_gap_with_spin_orbit_eV": 0.0, "magnetic_order": "none"}, "notes_on_the_results": {"notes": ["When HSE06 is made self-consistent with spin–orbit coupling, there is still no gap."]}, "run_times": {"this_property": ["HSE06 single point with band energies (4 atoms, 245 k-points, bands at 6 k-points): 56 s on 16 vCPUs (AMD EPYC).", "r²SCAN+SOC single point with band energies (4 atoms, 384 k-points, with a search for the band edges over many further k-points): 10 s on 16 vCPUs (AMD EPYC).", "HSE06+SOC single point with band energies (4 atoms, 245 k-points, bands at 3 k-points): 2.9 min on 16 vCPUs (AMD EPYC).", "Together these used 65 vCPU-minutes."]}}